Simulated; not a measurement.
{"formula": "LiSi", "space_group": "I4_1/a", "property": "Seebeck coefficient against doping and temperature", "of": {"carriers": "electrons"}, "method": {"name": "Boltzmann equation at a constant relaxation time, on HSE06's bands with spin–orbit coupling, as our own script fitted them to its levels and r²SCAN's", "program": "The DFT code and BoltzTraP2 26.3.1", "known_error": "In our tests on five undoped semimetals at 300 K, it had the wrong sign in two, and missed the measured coefficients by 8 to 79 μV/K, while it gave another, Fe₂VAl, a false gap of about 1 eV. In later tests with the DFT code on ScAs and WSi₂, whose bands overlap by over 1 eV, it had the right signs, and missed their small coefficients by up to 7 μV/K. In our tests on 16 doped crystals with gaps under 1 eV in r²SCAN, it missed 66 measured coefficients by 20 μV/K in the median, and nine in ten by under 70."}, "notes": ["BoltzTraP2 interpolated the bands from 402 k-points that symmetry leaves distinct, and misses further points near the edges by about 4 meV.", "Each mass is that of one parabolic band with as many electrons and the same conductivity or Seebeck coefficient. Those are of the electrons alone, and count the undoped crystal's own among them.", "The values without an axis are for grains of all orientations side by side.", "While one sign of carrier conducts, the coefficient depends on how the relaxation time changes with energy, and not on its length. The second set of values has scattering in proportion to the density of states, which in doped crystals missed measurements by more, nearly always falling short, and sometimes had the wrong sign.", "Doping only moves the Fermi level in the static crystal's bands, which is crude at 10²¹ per cm³. Phonon drag and polarons are left out, and whether the crystal can be so doped or so heated isn't calculated."], "caution": "Some of these results are doubtful; see the notes after them.", "structure": {"origin_choice": 2, "cell": {"a": 9.312, "c": 5.741}, "sites": [["Li", "16f", 0.0806, 0.1147, 0.446], ["Si", "16f", 0.1109, 0.0466, 0.9052]], "relaxed_in": "r²SCAN", "starting_structure": "a measured one from the Crystallography Open Database"}, "values": {"net_doping_per_cm3": [1e+18, 1e+19, 1e+20, 1e+21], "seebeck_coefficient_microvolt_per_K": {"300 K": [-451, -272, -117, -43], "600 K": [-103, -299, -210, -82], "900 K": [-45, -109, -245, -113]}, "seebeck_coefficient_with_scattering_by_density_of_states_microvolt_per_K": {"300 K": [-352, -207, -53, -28], "600 K": [57, -138, -119, -50], "900 K": [33, -2, -138, -71]}, "seebeck_coefficient_by_axis_microvolt_per_K": {"a": {"300 K": [-452, -270, -114, -39], "600 K": [-134, -304, -204, -75], "900 K": [-67, -127, -239, -105]}, "c": {"300 K": [-450, -279, -129, -53], "600 K": [-20, -282, -232, -98], "900 K": [7, -64, -262, -132]}}, "conductivity_over_relaxation_time_1e18_per_ohm_m_s": {"300 K": [0.094, 0.91, 8.2, 58], "600 K": [0.57, 0.96, 7.3, 56], "900 K": [2.5, 2.6, 6.9, 54]}, "conductivity_over_relaxation_time_by_axis_1e18_per_ohm_m_s": {"a": {"300 K": [0.11, 1.1, 9.6, 61], "600 K": [0.62, 1.1, 8.3, 59], "900 K": [2.6, 2.8, 7.6, 56]}, "c": {"300 K": [0.057, 0.55, 5.3, 51], "600 K": [0.46, 0.69, 5.2, 50], "900 K": [2.3, 2.3, 5.5, 50]}}, "undoped_seebeck_coefficient_microvolt_per_K": {"300 K": -79, "600 K": -57, "900 K": -37}, "undoped_seebeck_coefficient_with_scattering_by_density_of_states_microvolt_per_K": {"300 K": 234, "600 K": 81, "900 K": 37}, "undoped_seebeck_coefficient_by_axis_microvolt_per_K": {"a": {"300 K": -139, "600 K": -90, "900 K": -60}, "c": {"300 K": 79, "600 K": 28, "900 K": 15}}, "undoped_conductivity_over_relaxation_time_1e18_per_ohm_m_s": {"300 K": 0.019, "600 K": 0.56, "900 K": 2.5}, "undoped_conductivity_over_relaxation_time_by_axis_1e18_per_ohm_m_s": {"a": {"300 K": 0.021, "600 K": 0.6, "900 K": 2.6}, "c": {"300 K": 0.016, "600 K": 0.47, "900 K": 2.3}}, "undoped_carriers_of_each_sign_per_cm3": {"300 K": 1.1e+17, "600 K": 3.8e+18, "900 K": 2e+19}, "fermi_level_above_the_conduction_band_bottom_eV": {"300 K": [-0.07, -0.01, 0.08, 0.27], "600 K": [-0.14, -0.09, 0.04, 0.26], "900 K": [-0.15, -0.13, -0.01, 0.25]}, "conductivity_mass_in_electron_masses": {"300 K": [0.31, 0.31, 0.34, 0.49], "600 K": [0.36, 0.36, 0.39, 0.5], "900 K": [0.42, 0.42, 0.43, 0.52]}, "seebeck_mass_in_electron_masses": {"300 K": [0.8, 0.81, 0.94, 1.5], "600 K": [1.0, 1.0, 1.1, 1.4], "900 K": [1.2, 1.2, 1.3, 1.4]}, "highest_power_factor_over_relaxation_time_1e10_W_per_m_K2_s": {"300 K": 15, "600 K": 43, "900 K": 72}, "doping_at_that_power_factor_per_cm3": {"300 K": 4e+20, "600 K": 5e+20, "900 K": 6e+20}, "seebeck_coefficient_at_that_power_factor_microvolt_per_K": {"300 K": -72, "600 K": -122, "900 K": -142}, "with_a_coefficient_of_at_least_100_microvolt_per_K": {"highest_power_factor_over_relaxation_time_1e10_W_per_m_K2_s": {"300 K": 12}, "doping_at_that_power_factor_per_cm3": {"300 K": 2e+20}, "seebeck_coefficient_at_that_power_factor_microvolt_per_K": {"300 K": -101}}, "gap_of_these_bands_eV": 0.23}, "ground_state": {"method": "r²SCAN", "program": "dft", "energy_above_hull_meV_per_atom": 0, "magnetic_order": "none"}, "notes_on_the_results": {"notes": ["The bands are r²SCAN's, corrected by a fit to HSE06's own levels at 40 k-points. Near the edges the fit misses a point that is left out of it by about 4 meV, on average.", "The bands have a gap of 0.23 eV, against a gap of 0.03 eV in r²SCAN with spin–orbit coupling.", "Within 0.3 eV of their bottom, the conduction bands have minima at a point near k = (0.22, 0.61, 0) (4 valleys), at a point near k = (1, 0, 0.17) (2 valleys, 0.14 eV higher) and at a point near k = (1, 0, 0.22) (2 valleys, 0.19 eV higher). Here k is in the reciprocal axes of the conventional cell. Valleys with a barrier of under 15 meV between them count as one.", "If the real crystal has a gap, even HSE06 may leave it too narrow or closed, since the structure was relaxed without one, which can move the bonds that set it.", "The undoped crystal's own electrons and holes change the coefficient by 10 μV/K or more up to 10¹⁸ per cm³ at 300 K, up to 10¹⁹ at 600 K and up to 10²⁰ at 900 K, and the second set's often at heavier doping and lower temperature too. Those values hang on the gap, and on giving electrons and holes the same relaxation time.", "The undoped values hang on the gap, and the coefficient above all on the assumption that electrons and holes have the same relaxation time. At 300, 600 and 900 K the two sets disagree even in its sign, so the bands alone don't settle it.", "The highest power factor is sought among the dopings of 10¹⁷ to 10²¹ per cm³ that give the coefficient the carriers' own sign, and leave the Fermi level within 0.5 eV of the gap. At 300 K its coefficient is under 100 μV/K in size, so the carriers' own conduction of heat would leave a poor thermoelectric.", "The remaining notes are on the crystal's structure and ground state.", "The ground state's bands, in r²SCAN, touch or overlap only slightly, and that functional can close a real gap."]}, "run_times": {"this_property": ["r²SCAN+SOC single point with band energies, 6 runs (16 atoms, 96 k-points): from 7 s (bands at 10 k-points) to 28 s (bands at 155 k-points) on 16 vCPUs (AMD EPYC), summing to 1.7 min.", "Gaussian-process model of a hybrid's correction to the bands, 3 runs: 1 to 2 s each on 4 vCPUs (AMD EPYC), summing to 4 s.", "HSE06+SOC single point with band energies, 2 runs (16 atoms, 45 k-points, light settings): 72 s (bands at 18 k-points) and 75 s (bands at 13 k-points) on 16 vCPUs (AMD EPYC).", "BoltzTraP2, band interpolation and Boltzmann transport (16 atoms, 7 bands, 402 irreducible k-points): 4 s on 4 vCPUs (AMD EPYC).", "BoltzTraP2, band interpolation and search for valleys (16 atoms, 7 bands, 402 irreducible k-points): 3 s on 4 vCPUs (AMD EPYC).", "Together these used 67 vCPU-minutes."]}}